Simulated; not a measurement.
{"formula": "TlFeF3", "space_group": "Cmmm", "property": "band gap and magnetic moments under pressure", "method": {"name": "r²SCAN+U (U = 2.5 eV on Fe), from cells of slightly less and more volume with the shape and atoms relaxed, at 0 K", "program": "dft", "known_error": "In our tests of r²SCAN on nine mostly stiff crystals without moments, the gap's dE/d ln V was on average 1.0 eV from the measured one and its dE/dP 7 meV per GPa, though a soft crystal's error per GPa can be many times that, and those tests say nothing of a magnet's slopes."}, "notes": ["The slopes leave out spin–orbit coupling, which can change them.", "The remaining notes are on the crystal's structure and ground state.", "In our tests on five chlorides and bromides, the gap in r²SCAN with a U was up to 1.5 eV too narrow. We have tested no fluoride, whose gap may be several eV too narrow.", "With spin–orbit coupling a gap in r²SCAN+U is usually too narrow, so it needn't be nearer the real one than the gap without.", "r²SCAN+U can choose the wrong magnetic order, or give one to a crystal that really has none.", "With a U, an order of the d orbitals can distort a crystal far more than it really does."], "caution": "Some of these results are doubtful; see the notes after them.", "values": {"gap_slope_with_pressure_meV_per_GPa": -15.7, "gap_slope_with_log_volume_eV": 1.27, "least_direct_gap_slope_with_log_volume_eV": 1.28, "log_moment_slope_with_log_volume": 0.06, "hydrostatic_bulk_modulus_GPa": 81.0}, "structure": {"cell": {"a": 5.764, "b": 5.97, "c": 4.247}, "sites": [["Tl", "2a", 0, 0, 0], ["Fe", "2c", 0.5, 0, 0.5], ["F", "2b", 0.5, 0, 0], ["F", "4f", 0.25, 0.25, 0.5]], "relaxed_in": "r²SCAN+U (U = 2.5 eV on Fe)", "starting_structure": "a calculated one from the Materials Cloud three-dimensional crystals database, as copied in the data set Massive Atomic Diversity"}, "ground_state": {"method": "r²SCAN+U", "program": "dft", "energy_above_hull_meV_per_atom": 0, "band_gap_eV": 2.52, "band_gap_with_spin_orbit_eV": 2.34, "magnetic_order": "antiferromagnetic"}, "notes_on_the_results": {"notes": ["With 2% less and more volume (steps of 0.02 in ln V), and the shape and atoms relaxed, in the same magnetic order, the pressure changes by +1.70 and −1.54 GPa, which is a bulk modulus of 81.0 GPa. Each 1% of volume changes a by 0.32%, b by 0.30% and c by 0.38%.", "The r²SCAN+U gap changes by −25 meV when squeezed and by +26 meV when stretched, so dE/d ln V is 1.27 eV and dE/dP is −15.7 meV per GPa.", "The least direct gap changes by −25 meV when squeezed and by +26 meV when stretched, so its dE/d ln V is 1.28 eV and its dE/dP is −15.8 meV per GPa.", "The integral of the spin density's size, which is 0.78 μB per atom, changes by −0.13% when squeezed and by +0.12% when stretched, so d ln m/d ln V is 0.06.", "In this method a strain lowers the structure's energy, so it is mechanically unstable, and these results are for it with its symmetry kept.", "The remaining notes are on the crystal's structure and ground state.", "The crystal's relaxation began in space group Pm-3m with 5 atoms in the primitive cell, and didn't keep that symmetry."]}, "run_times": {"this_property": ["r²SCAN+U relaxation in a fixed cell, 6 runs (10 atoms, 300 k-points, spin-polarised, 1 step): 9 to 10 s each on 16 vCPUs (AMD EPYC), summing to 58 s.", "r²SCAN+U single point with band energies, 3 runs (10 atoms, 300 k-points, bands at 56 k-points, spin-polarised): 9 to 11 s each on 16 vCPUs (AMD EPYC), summing to 29 s.", "Together these used 23 vCPU-minutes."]}}